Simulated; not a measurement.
{"formula": "YAg2AsSe4", "space_group": "P2/m", "property": "elastic stiffness", "method": {"name": "r²SCAN, from the stresses under strains of about 1% with the atoms relaxed, at 0 K", "program": "dft", "known_error": "In our tests of r²SCAN on semiconductors and insulators without moments, the bulk modulus was typically 6% from the measured one (167 crystals), and the shear modulus 4%, mostly too high (57). The strained cells have tetrahedra with Blöchl's correction."}, "notes": ["The constants are the independent ones, in Voigt's notation, with x along a and y in the plane of a and b.", "The first three moduli are a polycrystal's, as Hill's means of Reuss's and Voigt's bounds, and they give the sound speeds and the Debye temperature. The hydrostatic bulk modulus is a single crystal's, in the limit of zero pressure. The minimum conductivity is Cahill's estimate of what vibrations alone would carry in the same solid fully disordered, at high temperature, and isn't the crystal's.", "An elastically stable crystal can still have unstable vibrations.", "The remaining notes are on the crystal's structure and ground state.", "r²SCAN puts Cu's and Ag's filled d levels too high, so such a compound's gap is typically 0.6 to 1.1 eV too narrow, and can close."], "structure": {"cell": {"a": 6.911, "b": 4.034, "c": 6.998, "beta": 110.17}, "sites": [["Ag", "1a", 0, 0, 0], ["Ag", "1f", 0, 0.5, 0.5], ["Y", "1e", 0.5, 0.5, 0], ["As", "1g", 0.5, 0, 0.5], ["Se", "2m", 0.259, 0, 0.7404], ["Se", "2n", 0.2592, 0.5, 0.2618]], "relaxed_in": "r²SCAN", "starting_structure": "a calculated one from the Alexandria database"}, "values": {"bulk_modulus_GPa": 65.6, "shear_modulus_GPa": 21.0, "young_modulus_GPa": 57.0, "poisson_ratio": 0.36, "elastically_stable": true, "elastic_constants_GPa": {"C11": 78.2, "C12": 45.9, "C13": 54.5, "C22": 117, "C23": 50.8, "C33": 103, "C44": 32.4, "C55": 18.2, "C66": 14.8, "C15": 0.5, "C25": 3.4, "C35": -10.6, "C46": -2.2}, "density_g_per_cm3": 6.31, "hydrostatic_bulk_modulus_GPa": 64.5, "bulk_modulus_bounds_GPa": [64.5, 66.6], "shear_modulus_bounds_GPa": [19.3, 22.8], "universal_anisotropy_index": 0.96, "bulk_over_shear_modulus": 3.12, "young_moduli_along_x_y_z_GPa": [44.2, 81.7, 53.1], "linear_compressibilities_along_x_y_z_per_TPa": [7.91, 3.76, 3.82], "longitudinal_sound_speed_km_per_s": 3.85, "transverse_sound_speed_km_per_s": 1.83, "mean_sound_speed_km_per_s": 2.05, "debye_temperature_K": 215, "minimum_lattice_thermal_conductivity_W_per_m_K": 0.52}, "ground_state": {"method": "r²SCAN", "program": "dft", "energy_above_hull_meV_per_atom": 80, "magnetic_order": "none"}, "run_times": {"this_property": ["r²SCAN relaxation in a fixed cell for the elastic constants, 8 runs (8 atoms, 1,700 k-points): from 36 s (3 steps) to 78 s (4 steps) on 16 vCPUs, summing to 6.8 min."]}}